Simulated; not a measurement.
{"material": "amorphous SrO on 4H-SiC", "family": "amorphous insulators on GaN and silicon carbide", "design": {"channel": "4H-SiC", "host": "Sr", "guest": null, "share": 0.1, "nitrogen": 0}, "what": "one cell of amorphous SrO", "formula": "Sr50O50", "method": "Quenched from the melt with the learned potential PET-MAD, which also gave the vibrations, and relaxed with its cell in r²SCAN (our DFT code). The gap with vibrations is from one snapshot, so its difference from the gap at rest is noisy. A gap is at Γ. It passes over one filled level for every 20 anions, and up to as many empty ones that are spread over fewer than ten atoms. Our DFT code is version 0.2.0, and VASP is version 6.6.1, in our patched build r10. PET-MAD gives forces in two ways, as the gradient of its energy and by a quicker direct prediction, which needn't agree with it. This cell was quenched with the gradient, and the glasses in the method's own check against measurements with the direct forces. The optical permittivity is from r²SCAN in VASP.", "check_against_measurements": {"summary": "Barriers for holes were compared with 18 photoemission values from three groups, mostly of simple oxides on GaN. A change of insulator within one group's values was 0.63 eV off, against 1.03 eV for predicting no change, but among the metal oxides alone it was hardly better than predicting no change. Barriers for electrons failed the same check (1.6 eV off, no better than no change), and oxynitrides, the interface's own dipole and the other properties are unchecked.", "properties": {"barrier for holes": {"bar": "missed, with an error in a change of 0.63 eV, where 0.5 was allowed and predicting no change gives 1.03", "least_change_taken_as_resolved": "0.65 eV"}}, "failed": {"barrier for electrons": "an error in a change of 1.63 eV, against a bar of 0.50 and 1.60 for predicting no change"}}, "known_limit": "Against 12 measured cases on GaN and SiC, ten of this method's conduction edges were within about 0.8 eV, as often high as low. MgO's was about 3 eV too low, and that of an oxide of Al and Ti 1.5 eV too high. So a change in the barrier for electrons between insulators was no better than predicting none.", "caveats": ["By our own rule, a cell is partly crystallised if its cations' strongest Bragg peak is over half a perfect crystal's. Glassy ones have 0.15 to 0.4 of it, and some lie between.", "The hybrid's gaps of these glasses can miss those of real films by about 2 eV either way. Silica's is 9.9 eV against a measured 8.9 (Afanas'ev and Stesmans, 2000), and MgO's barriers on GaN are 2.3 eV for holes and 0.1 for electrons, against a measured 1.2 and 2.8 (Supardan and colleagues, 2019)."], "quench_ps": 13.8, "partly_crystallised": false, "density_g_cm3": 4.249, "optical_permittivity_zz": 3.326, "gap_ev": {"r2scan": 2.336, "hse06": 3.238, "dielectric_dependent_pbe0": 4.363, "dielectric_dependent_pbe0_with_vibrations": 4.291}, "cations": {"Sr": {"anions_around": 5.0, "median_bond_angstrom": 2.501}}, "largest_force_left_ev_angstrom": 0.046, "structure_from_learned_potential": {"lattice_angstrom": [[12.874, 0.0, 0.0], [0.0, 12.874, 0.0], [0.0, 0.0, 12.874]], "sites_fractional": [["Sr", 0.2812, 0.51, 0.598], ["Sr", 0.8789, 0.7469, 0.061], ["O", 0.829, 0.0171, 0.5722], ["Sr", 0.5901, 0.1155, 0.1445], ["Sr", 0.3671, 0.2278, 0.2519], ["O", 0.1978, 0.2008, 0.3559], ["Sr", 0.081, 0.2825, 0.4866], ["Sr", 0.1926, 0.9114, 0.9802], ["O", 0.7762, 0.833, 0.4157], ["O", 0.2038, 0.5785, 0.0067], ["Sr", 0.9383, 0.5022, 0.014], ["O", 0.9561, 0.364, 0.3291], ["Sr", 0.8231, 0.6527, 0.7686], ["Sr", 0.1697, 0.0218, 0.4066], ["O", 0.5099, 0.8341, 0.2904], ["Sr", 0.8401, 0.1495, 0.695], ["O", 0.675, 0.3665, 0.5021], ["Sr", 0.4137, 0.9323, 0.8165], ["Sr", 0.5164, 0.4647, 0.4475], ["O", 0.0679, 0.7362, 0.4493], ["Sr", 0.1575, 0.6221, 0.8266], ["Sr", 0.3802, 0.6621, 0.9986], ["Sr", 0.6283, 0.8287, 0.9134], ["O", 0.4544, 0.5637, 0.1359], ["O", 0.0037, 0.9567, 0.3549], ["O", 0.2214, 0.9349, 0.8025], ["O", 0.217, 0.6092, 0.287], ["O", 0.879, 0.5814, 0.4463], ["Sr", 0.18, 0.397, 0.9722], ["O", 0.6376, 0.5655, 0.3183], ["Sr", 0.3266, 0.2965, 0.7611], ["O", 0.472, 0.1262, 0.4796], ["Sr", 0.6764, 0.8813, 0.2385], ["O", 0.2049, 0.2529, 0.6272], ["Sr", 0.0581, 0.5359, 0.36], ["Sr", 0.0219, 0.6369, 0.591], ["Sr", 0.8574, 0.3959, 0.4944], ["Sr", 0.1389, 0.0987, 0.7299], ["Sr", 0.6125, 0.3654, 0.6701], ["Sr", 0.3097, 0.4727, 0.2092], ["O", 0.6159, 0.9615, 0.7826], ["O", 0.7787, 0.4618, 0.0985], ["Sr", 0.25, 0.7221, 0.4271], ["Sr", 0.0858, 0.2493, 0.2033], ["Sr", 0.0218, 0.9723, 0.1717], ["Sr", 0.3022, 0.158, 0.0007], ["O", 0.1273, 0.9916, 0.5813], ["O", 0.1, 0.4668, 0.5367], ["O", 0.672, 0.6948, 0.6542], ["O", 0.2334, 0.4619, 0.782], ["O", 0.9352, 0.1265, 0.1355], ["O", 0.2062, 0.6778, 0.6483], ["O", 0.6417, 0.9452, 0.0552], ["O", 0.1529, 0.0683, 0.0672], ["O", 0.2992, 0.8974, 0.3783], ["O", 0.8565, 0.8803, 0.174], ["O", 0.9188, 0.7806, 0.6781], ["Sr", 0.486, 0.7147, 0.6647], ["Sr", 0.6095, 0.125, 0.8818], ["Sr", 0.4664, 0.9376, 0.4428], ["O", 0.4264, 0.6311, 0.4943], ["Sr", 0.8228, 0.5194, 0.2689], ["O", 0.6707, 0.0597, 0.3037], ["O", 0.9818, 0.545, 0.8177], ["O", 0.6567, 0.2023, 0.7213], ["Sr", 0.9782, 0.8976, 0.5403], ["Sr", 0.3393, 0.2571, 0.4955], ["Sr", 0.6158, 0.2125, 0.3965], ["O", 0.0072, 0.342, 0.0437], ["Sr", 0.8284, 0.2777, 0.1266], ["Sr", 0.7149, 0.6675, 0.4708], ["O", 0.4074, 0.0871, 0.1345], ["O", 0.9408, 0.2851, 0.6193], ["O", 0.3762, 0.387, 0.3626], ["O", 0.7225, 0.1754, 0.0191], ["O", 0.2595, 0.3105, 0.1176], ["O", 0.0364, 0.824, 0.0106], ["O", 0.4235, 0.1327, 0.8277], ["Sr", 0.4754, 0.6613, 0.2975], ["Sr", 0.1447, 0.692, 0.1343], ["O", 0.2931, 0.8008, 0.0835], ["O", 0.1724, 0.2377, 0.8675], ["Sr", 0.2427, 0.8609, 0.6367], ["O", 0.9524, 0.0595, 0.83], ["Sr", 0.9707, 0.8759, 0.8321], ["O", 0.96, 0.627, 0.1883], ["Sr", 0.5215, 0.0863, 0.6576], ["Sr", 0.0255, 0.1674, 0.9652], ["Sr", 0.3719, 0.9162, 0.1992], ["Sr", 0.7373, 0.8784, 0.6543], ["O", 0.5648, 0.2826, 0.2337], ["O", 0.8096, 0.7878, 0.8927], ["O", 0.4321, 0.8978, 0.6286], ["O", 0.4624, 0.7533, 0.854], ["Sr", 0.828, 0.0189, 0.3863], ["Sr", 0.0679, 0.3798, 0.7226], ["O", 0.4368, 0.376, 0.6182], ["Sr", 0.5968, 0.4499, 0.1591], ["Sr", 0.8116, 0.0143, 0.0303], ["Sr", 0.9316, 0.7727, 0.3287]]}, "structure_after_r2scan": {"lattice_angstrom": [[12.597, -0.547, 0.587], [-0.547, 12.59, 0.358], [0.587, 0.358, 12.831]], "sites_fractional": [["Sr", 0.2875, 0.4861, 0.5927], ["Sr", 0.8555, 0.7092, 0.1365], ["O", 0.7557, 0.0424, 0.6145], ["Sr", 0.6382, 0.12, 0.1351], ["Sr", 0.3568, 0.1882, 0.2394], ["O", 0.1956, 0.2102, 0.3625], ["Sr", 0.0932, 0.2642, 0.515], ["Sr", 0.156, 0.8786, 0.9851], ["O", 0.7471, 0.8297, 0.4201], ["O", 0.1749, 0.5732, 0.0121], ["Sr", 0.9799, 0.5567, 0.9631], ["O", 0.9746, 0.3794, 0.3607], ["Sr", 0.8196, 0.6515, 0.7189], ["Sr", 0.1587, 0.0108, 0.3959], ["O", 0.4723, 0.8196, 0.3031], ["Sr", 0.7992, 0.1639, 0.7647], ["O", 0.7041, 0.3946, 0.479], ["Sr", 0.389, 0.9071, 0.7955], ["Sr", 0.5313, 0.4544, 0.4331], ["O", 0.1315, 0.7906, 0.4598], ["Sr", 0.2169, 0.6487, 0.8132], ["Sr", 0.3557, 0.6468, 0.0159], ["Sr", 0.5825, 0.7933, 0.9228], ["O", 0.4619, 0.5477, 0.1222], ["O", 0.9674, 0.9936, 0.3829], ["O", 0.1854, 0.8758, 0.7946], ["O", 0.2396, 0.591, 0.2911], ["O", 0.8884, 0.5955, 0.5339], ["Sr", 0.1793, 0.3915, 0.9698], ["O", 0.6606, 0.5755, 0.2899], ["Sr", 0.347, 0.298, 0.7633], ["O", 0.5075, 0.1406, 0.4954], ["Sr", 0.6661, 0.871, 0.249], ["O", 0.2233, 0.2694, 0.6381], ["Sr", 0.0649, 0.5485, 0.3881], ["Sr", 0.0612, 0.6458, 0.6083], ["Sr", 0.8853, 0.398, 0.5358], ["Sr", 0.1797, 0.0859, 0.7519], ["Sr", 0.6163, 0.3955, 0.6576], ["Sr", 0.3207, 0.4364, 0.227], ["O", 0.5845, 0.9498, 0.8095], ["O", 0.8218, 0.5112, 0.0897], ["Sr", 0.3008, 0.7236, 0.4109], ["Sr", 0.0704, 0.2662, 0.2408], ["Sr", 0.9648, 0.0082, 0.1908], ["Sr", 0.2777, 0.146, 0.005], ["O", 0.1455, 0.04, 0.5775], ["O", 0.0951, 0.4627, 0.5595], ["O", 0.6482, 0.6548, 0.6477], ["O", 0.2512, 0.4636, 0.7879], ["O", 0.94, 0.1875, 0.1398], ["O", 0.2571, 0.6755, 0.6238], ["O", 0.5961, 0.9148, 0.0661], ["O", 0.1167, 0.0373, 0.0585], ["O", 0.3402, 0.0137, 0.3224], ["O", 0.8277, 0.8964, 0.1341], ["O", 0.9082, 0.8232, 0.6411], ["Sr", 0.4603, 0.6991, 0.6383], ["Sr", 0.55, 0.1089, 0.9085], ["Sr", 0.4805, 0.9687, 0.4237], ["O", 0.4364, 0.6043, 0.4672], ["Sr", 0.8276, 0.4717, 0.2814], ["O", 0.6489, 0.0492, 0.3112], ["O", 0.0019, 0.6331, 0.7875], ["O", 0.6242, 0.2355, 0.7541], ["Sr", 0.9545, 0.0165, 0.6252], ["Sr", 0.3513, 0.2252, 0.4947], ["Sr", 0.6306, 0.238, 0.3709], ["O", 0.992, 0.3645, 0.9306], ["Sr", 0.8345, 0.3067, 0.053], ["Sr", 0.7161, 0.6443, 0.4671], ["O", 0.4504, 0.1188, 0.0829], ["O", 0.9419, 0.2536, 0.6502], ["O", 0.4416, 0.3349, 0.3307], ["O", 0.7496, 0.147, 0.9629], ["O", 0.2426, 0.2996, 0.1222], ["O", 0.0102, 0.7463, 0.0174], ["O", 0.3729, 0.1003, 0.8237], ["Sr", 0.4886, 0.6444, 0.2771], ["Sr", 0.1321, 0.6788, 0.1592], ["O", 0.2863, 0.8037, 0.0811], ["O", 0.1759, 0.2272, 0.8747], ["Sr", 0.2269, 0.8694, 0.6069], ["O", 0.9519, 0.0254, 0.8212], ["Sr", 0.9712, 0.8239, 0.8276], ["O", 0.9557, 0.6465, 0.2745], ["Sr", 0.563, 0.0858, 0.6552], ["Sr", 0.0051, 0.1528, 0.9583], ["Sr", 0.4097, 0.9247, 0.1616], ["Sr", 0.7112, 0.8612, 0.6823], ["O", 0.6859, 0.3022, 0.1928], ["O", 0.7662, 0.7873, 0.8561], ["O", 0.4264, 0.8903, 0.6079], ["O", 0.4137, 0.7219, 0.8416], ["Sr", 0.7835, 0.0159, 0.4294], ["Sr", 0.0766, 0.3578, 0.7481], ["O", 0.4482, 0.377, 0.6013], ["Sr", 0.6282, 0.4673, 0.1353], ["Sr", 0.7799, 0.9549, 0.9674], ["Sr", 0.9412, 0.7969, 0.4374]]}, "run_times": ["r²SCAN and HSE06 on the channel's crystal in our DFT code (8 atoms): 8 s on 16 vCPUs (Intel Xeon).", "melt and quench of the insulator on the channel with PET-MAD, 10 runs (274 atoms): 671 to 1,560 s each on 16 vCPUs (AMD EPYC, Intel Xeon).", "r²SCAN relaxation of the stack in our DFT code, 10 runs (370 atoms): 240 to 787 s each on 16 vCPUs (AMD EPYC, Intel Xeon).", "melt, quench and vibrations of the glass with PET-MAD, on its energy's gradient, 6 runs (100 atoms): 2,763 to 3,463 s each on 4 vCPUs (AMD EPYC).", "r²SCAN relaxation of the glass in our DFT code, 6 runs (100 atoms): 162 to 831 s each on 16 vCPUs (AMD EPYC, Intel Xeon).", "levels of the glass in our DFT code, once with HSE06 and twice with dielectric-dependent PBE0, 6 runs (100 atoms): 266 to 469 s each on 16 vCPUs (AMD EPYC, Intel Xeon)."]}